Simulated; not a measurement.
{"material": "Ti₃Pt on Ge(110)", "family": "metallic compounds on silicon and germanium", "design": {"semiconductor": "Ge", "face": "(110)", "contact": "Ti3Pt"}, "name": "Ti₃Pt on Ge(110)", "semiconductor": "Ge", "semiconductor_face": "(110)", "contact": "Ti3Pt", "contact_structure": "relaxed from COD 1523943", "contact_space_group": "Pm-3n", "spin": "none, so any magnetic order is left out", "terminating_element": null, "segregated_element": null, "method": "Periodic cells of alternating semiconductor and contact, each with two interfaces and its own orientation of the contact, which takes the strain. The learned potential PET-MAD chose each cell's endings and arrangement. Our DFT code then relaxed all but the semiconductor's middle in r²SCAN (PAW, 480 eV). A barrier joins r²SCAN's Fermi level to the bulk's HSE06 band edges through the electrostatic potential in that middle, with spin–orbit coupling in the valence edge. It and the interface energy are means of the cell's two interfaces. The interface energy is against the bulk semiconductor and the strained contact, whose strain energy is the learned potential's, at the chemical potentials given, which are in the middle of any range that is left free, and against the pure element for any added atoms. That with no reservoir has each cell at the potentials that favour it least, of those that the two crystals allow. A relaxation has settled once its forces are under 0.12 eV/Å and the next step promises under 0.03 eV, or once they are under 0.35 eV/Å and two steps have gained under 0.03 eV.", "check_against_measurements": {"summary": "This method failed its comparison with measurements on such contacts. Against published barriers of 12 compound contacts on Si and Ge, half of them sputtered nitrides and most with one reading, it was 0.30 eV off (root mean square). The difference between two contacts was 0.36 eV off, which is worse than the 0.26 eV of predicting none, and had the right sign in only 7 of 18 pairs that differ by 0.2 eV or more. Three of the nitrides, including the worst miss, had an amorphous layer at the interface, which the calculation lacks, but it fails without them too. SiGe and interface energies are unchecked. So these values are this method's, and aren't known to be a real contact's.", "properties": {}}, "known_limit": "In the comparison with measurements, six of the seven contacts on Ge whose electron barriers were calculated under 0.35 eV measure 0.49 to 0.60 eV. So a low calculated electron barrier on Ge, or a high one for holes, is probably not a real contact's.", "notes": ["every interface is clean and at 0 K; the search lets the outer 3 to 4 Å of each crystal mix, which for a reactive metal can take up most or all of the contact, as that may be only 11 Å thick", "the search is short and can miss the lowest arrangement, and the barriers have no image lowering or band bending", "the k-mesh is shifted to leave out the zone's centre, so states at a band's very edge aren't sampled; a negative barrier means that the Fermi level lies in the band, and its size is rough", "VASP supplied the band edges' small steps from the k-mesh to the true extrema, and the spin–orbit shift"], "caution": "Some of these results are doubtful; see the notes after them.", "electron_barrier_eV": 0.6, "hole_barrier_eV": 0.06, "hse06_band_gap_eV": 0.65, "interface_energy_J_per_m2": 0.22, "interface_energy_with_no_reservoir_J_per_m2": 0.33, "values_are": "means over the cells", "cells_without_a_result": 0, "barrier_standard_error_eV": 0.23, "barrier_standard_error_is": "from the difference between a cell's two interfaces", "chemical_potentials_against_the_elements_eV": {"Ge": 0.0, "Ti": -0.47, "Pt": -1.4}, "cells": [{"contact_face": "(110)", "contact_strains_percent": [-2.1, -2.1], "area_angstrom2": 68.3, "formula": "Ge78Pt17Ti53", "electron_barrier_eV": 0.6, "hole_barrier_eV": 0.06, "interface_energy_J_per_m2": 0.22, "rough_electron_barriers_at_the_semiconductors_upper_and_lower_faces_from_the_field_in_its_middle_eV": [0.82, 0.37], "k_mesh": [4, 4, 1], "largest_force_eV_per_angstrom": 0.097, "relaxation_settled": true, "thickest_mixed_layer_angstrom": 3.7, "contact_atoms": 70, "contact_atoms_over_3.6_angstrom_from_the_semiconductors": 36, "structure_from_the_learned_potential": {"lattice_angstrom": [[4.013, 5.676, 0.0], [-8.027, 5.676, 0.0], [-0.538, -2.569, 40.903]], "species": ["Ti", "Ti", "Ti", "Ti", "Pt", "Pt", "Pt", "Pt", "Ge", "Ti", "Ti", "Ti", "Ti", "Ti", "Ti", "Ge", "Ge", "Ge", "Ge", "Ge", "Ti", "Ti", "Ge", "Ti", "Ge", "Ge", "Ge", "Ge", "Ge", "Ge", "Ge", "Ge", "Ge", "Ge", "Ge", "Ge", "Ge", "Ge", "Ge", "Ge", "Ge", "Ge", "Ge", "Ge", "Ge", "Ge", "Ge", "Ge", "Ge", "Ge", "Ge", "Ge", "Ge", "Ge", "Ge", "Ge", "Ge", "Ge", "Ge", "Ge", "Ge", "Ge", "Ge", "Ge", "Ge", "Ge", "Ge", "Ge", "Ge", "Ge", "Ge", "Ge", "Ge", "Ge", "Ge", "Ge", "Ge", "Ge", "Ge", "Ge", "Ge", "Ge", "Ge", "Ge", "Ge", "Ge", "Ge", "Pt", "Ti", "Ge", "Ge", "Ge", "Ge", "Ti", "Ti", "Ge", "Ti", "Ti", "Ge", "Ti", "Ge", "Ti", "Ti", "Ge", "Pt", "Pt", "Pt", "Pt", "Ti", "Ti", "Ti", "Ti", "Ti", "Ti", "Ti", "Ti", "Ti", "Ti", "Ti", "Ti", "Pt", "Pt", "Pt", "Pt", "Ti", "Ti", "Ti", "Ti", "Ti", "Ti", "Ti", "Ti", "Ti", "Ti", "Ti", "Ti", "Pt", "Pt", "Pt", "Pt", "Ti", "Ti", "Ti", "Ti", "Ti", "Ti", "Ti", "Ti"], "cartesian_positions_angstrom": [[0.804, 2.155, -15.947], [-0.134, 5.024, -15.931], [-3.105, 4.968, -15.878], [-4.126, 7.912, -15.597], [-5.616, 5.795, -15.192], [2.331, 4.227, -15.004], [-1.72, 7.124, -15.02], [-1.511, 2.977, -14.987], [0.996, 6.729, -14.432], [-0.181, 0.411, -14.105], [-4.387, 3.496, -13.998], [-6.126, 7.924, -13.187], [-3.551, 6.097, -13.178], [-0.26, 4.94, -12.997], [-3.594, 8.866, -12.475], [-6.031, 5.262, -12.846], [-0.547, 2.437, -12.473], [2.319, 4.679, -12.352], [-1.442, 7.313, -12.397], [-2.509, 3.994, -11.985], [1.129, 7.034, -11.765], [0.299, 0.373, -11.093], [-5.167, 7.17, -10.857], [-4.9, 3.846, -11.044], [-3.271, 5.733, -10.125], [0.186, 5.06, -10.196], [-3.286, 9.401, -9.931], [-1.14, 7.029, -9.801], [2.273, 6.581, -9.505], [-2.049, 2.781, -7.982], [1.965, 2.58, -8.24], [-3.919, 4.336, -8.102], [0.016, 4.031, -7.966], [-1.869, 8.56, -8.067], [-4.713, 10.407, -8.228], [-2.007, 7.095, -6.02], [-6.02, 7.095, -6.02], [2.007, 7.095, -6.02], [-4.013, 5.676, -6.02], [-8.027, 5.676, -6.02], [0.0, 5.676, -6.02], [-4.013, 4.257, -4.013], [-4.013, 9.932, -4.013], [0.0, 4.257, -4.013], [-2.007, 8.514, -4.013], [-6.02, 8.514, -4.013], [-2.007, 2.838, -4.013], [-2.007, 7.095, -2.007], [-6.02, 7.095, -2.007], [2.007, 7.095, -2.007], [-4.013, 5.676, -2.007], [-8.027, 5.676, -2.007], [0.0, 5.676, -2.007], [-4.013, 4.257, 0.0], [-4.013, 9.932, 0.0], [0.0, 4.257, 0.0], [-2.007, 8.514, 0.0], [-6.02, 8.514, 0.0], [-2.007, 2.838, 0.0], [-2.007, 7.095, 2.007], [-6.02, 7.095, 2.007], [2.007, 7.095, 2.007], [-4.013, 5.676, 2.007], [-8.027, 5.676, 2.007], [0.0, 5.676, 2.007], [-4.013, 4.257, 4.013], [-4.013, 9.932, 4.013], [0.0, 4.257, 4.013], [-2.007, 8.514, 4.013], [-6.02, 8.514, 4.013], [-2.007, 2.838, 4.013], [-2.007, 7.095, 6.02], [-6.02, 7.095, 6.02], [2.007, 7.095, 6.02], [-4.013, 5.676, 6.02], [-8.027, 5.676, 6.02], [0.0, 5.676, 6.02], [-0.132, 4.297, 7.951], [-3.911, 9.776, 7.911], [1.957, 2.972, 7.937], [-4.002, 4.189, 8.062], [-1.898, 8.293, 8.166], [-1.941, 2.662, 8.24], [-0.946, 5.951, 9.698], [-6.444, 7.457, 10.008], [-3.85, 10.952, 10.022], [-4.959, 5.209, 10.187], [-1.005, 1.71, 10.49], [-2.47, 8.878, 10.946], [1.002, 6.05, 11.193], [-3.071, 6.361, 11.354], [-1.771, 4.006, 11.328], [-4.904, 8.3, 11.796], [0.642, 3.46, 12.123], [3.073, 5.09, 12.414], [-0.625, 7.556, 12.461], [-4.043, 4.381, 12.813], [-2.144, 2.213, 13.131], [-6.465, 4.791, 13.282], [-2.967, 7.828, 13.62], [0.265, 1.263, 13.65], [-1.498, 5.224, 13.746], [-5.66, 8.282, 14.233], [1.2, 5.105, 14.268], [-0.227, 7.47, 14.967], [-4.216, 5.954, 15.073], [-0.243, 3.186, 15.135], [-4.136, 10.205, 15.172], [-1.686, 9.461, 15.761], [-2.73, 3.841, 15.767], [2.411, 6.714, 15.839], [-6.604, 6.687, 16.092], [-4.158, 8.145, 16.857], [-0.219, 5.321, 16.716], [-2.242, 6.649, 16.676], [1.841, 3.92, 16.884], [-3.654, 10.98, 17.788], [0.326, 8.108, 17.686], [-4.674, 5.208, 17.786], [-0.69, 2.475, 17.776], [-6.179, 7.424, 18.684], [-2.19, 4.575, 18.599], [-2.173, 8.816, 18.615], [1.833, 6.02, 18.62], [-4.693, 9.545, 19.556], [-0.705, 6.685, 19.484], [-3.692, 6.715, 19.555], [0.338, 3.901, 19.54], [-6.189, 5.288, 20.483], [-2.188, 2.456, 20.441], [-4.184, 3.851, 20.458], [-0.171, 1.049, 20.47], [-5.696, 8.149, 21.392], [-1.668, 5.3, 21.369], [-2.682, 8.115, 21.353], [1.318, 5.295, 21.362], [-4.173, 10.258, 22.266], [-0.178, 7.431, 22.262], [-4.181, 5.998, 22.307], [-0.176, 3.176, 22.272], [-6.692, 6.708, 23.196], [-2.683, 3.868, 23.184], [-1.638, 9.583, 23.166], [2.33, 6.714, 23.134], [-4.189, 8.12, 24.036], [-0.165, 5.343, 24.104], [-2.165, 6.716, 24.088], [1.839, 3.877, 24.08]]}, "structure_relaxed_in_r2scan": {"lattice_angstrom": [[4.013, 5.676, 0.0], [-8.027, 5.676, 0.0], [-0.502, -2.617, 40.819]], "species": ["Ti", "Ti", "Ti", "Ti", "Pt", "Pt", "Pt", "Pt", "Ge", "Ti", "Ti", "Ti", "Ti", "Ti", "Ti", "Ge", "Ge", "Ge", "Ge", "Ge", "Ti", "Ti", "Ge", "Ti", "Ge", "Ge", "Ge", "Ge", "Ge", "Ge", "Ge", "Ge", "Ge", "Ge", "Ge", "Ge", "Ge", "Ge", "Ge", "Ge", "Ge", "Ge", "Ge", "Ge", "Ge", "Ge", "Ge", "Ge", "Ge", "Ge", "Ge", "Ge", "Ge", "Ge", "Ge", "Ge", "Ge", "Ge", "Ge", "Ge", "Ge", "Ge", "Ge", "Ge", "Ge", "Ge", "Ge", "Ge", "Ge", "Ge", "Ge", "Ge", "Ge", "Ge", "Ge", "Ge", "Ge", "Ge", "Ge", "Ge", "Ge", "Ge", "Ge", "Ge", "Ge", "Ge", "Ge", "Pt", "Ti", "Ge", "Ge", "Ge", "Ge", "Ti", "Ti", "Ge", "Ti", "Ti", "Ge", "Ti", "Ge", "Ti", "Ti", "Ge", "Pt", "Pt", "Pt", "Pt", "Ti", "Ti", "Ti", "Ti", "Ti", "Ti", "Ti", "Ti", "Ti", "Ti", "Ti", "Ti", "Pt", "Pt", "Pt", "Pt", "Ti", "Ti", "Ti", "Ti", "Ti", "Ti", "Ti", "Ti", "Ti", "Ti", "Ti", "Ti", "Pt", "Pt", "Pt", "Pt", "Ti", "Ti", "Ti", "Ti", "Ti", "Ti", "Ti", "Ti"], "cartesian_positions_angstrom": [[0.745, 2.167, -15.918], [-0.168, 5.057, -15.871], [-3.136, 4.94, -15.845], [-4.182, 7.914, -15.539], [-5.687, 5.77, -15.126], [2.318, 4.26, -14.956], [-1.756, 7.146, -14.982], [-1.54, 3.008, -14.913], [0.98, 6.753, -14.374], [-0.196, 0.472, -14.055], [-4.44, 3.57, -13.997], [-6.168, 7.965, -13.131], [-3.568, 6.137, -13.138], [-0.256, 4.972, -12.944], [-3.63, 8.883, -12.499], [-6.049, 5.319, -12.747], [-0.542, 2.499, -12.306], [2.323, 4.723, -12.308], [-1.46, 7.369, -12.379], [-2.536, 4.017, -12.008], [1.109, 7.089, -11.717], [0.278, 0.402, -10.99], [-5.19, 7.242, -10.816], [-4.905, 3.85, -10.99], [-3.31, 5.756, -10.064], [0.201, 5.045, -10.192], [-3.322, 9.364, -9.903], [-1.139, 6.984, -9.787], [2.227, 6.539, -9.454], [-2.068, 2.786, -7.976], [1.924, 2.591, -8.213], [-3.932, 4.326, -8.068], [-0.009, 4.053, -7.948], [-1.865, 8.523, -8.083], [-4.727, 10.406, -8.208], [-2.007, 7.095, -6.02], [-6.02, 7.095, -6.02], [2.007, 7.095, -6.02], [-4.013, 5.676, -6.02], [-8.027, 5.676, -6.02], [0.0, 5.676, -6.02], [-4.013, 4.257, -4.013], [-4.013, 9.932, -4.013], [0.0, 4.257, -4.013], [-2.007, 8.514, -4.013], [-6.02, 8.514, -4.013], [-2.007, 2.838, -4.013], [-2.007, 7.095, -2.007], [-6.02, 7.095, -2.007], [2.007, 7.095, -2.007], [-4.013, 5.676, -2.007], [-8.027, 5.676, -2.007], [0.0, 5.676, -2.007], [-4.013, 4.257, 0.0], [-4.013, 9.932, 0.0], [0.0, 4.257, 0.0], [-2.007, 8.514, 0.0], [-6.02, 8.514, 0.0], [-2.007, 2.838, 0.0], [-2.007, 7.095, 2.007], [-6.02, 7.095, 2.007], [2.007, 7.095, 2.007], [-4.013, 5.676, 2.007], [-8.027, 5.676, 2.007], [0.0, 5.676, 2.007], [-4.013, 4.257, 4.013], [-4.013, 9.932, 4.013], [0.0, 4.257, 4.013], [-2.007, 8.514, 4.013], [-6.02, 8.514, 4.013], [-2.007, 2.838, 4.013], [-2.007, 7.095, 6.02], [-6.02, 7.095, 6.02], [2.007, 7.095, 6.02], [-4.013, 5.676, 6.02], [-8.027, 5.676, 6.02], [0.0, 5.676, 6.02], [-0.176, 4.271, 7.923], [-3.912, 9.791, 7.913], [1.952, 3.002, 7.925], [-4.012, 4.188, 8.052], [-1.905, 8.31, 8.158], [-1.948, 2.623, 8.288], [-0.892, 5.947, 9.71], [-6.409, 7.483, 9.976], [-3.776, 10.918, 10.052], [-4.97, 5.216, 10.16], [-0.918, 1.703, 10.545], [-2.404, 8.852, 10.956], [1.058, 6.082, 11.195], [-3.003, 6.304, 11.356], [-1.753, 3.989, 11.358], [-4.87, 8.315, 11.721], [0.684, 3.516, 12.073], [3.122, 5.048, 12.46], [-0.614, 7.548, 12.501], [-4.016, 4.344, 12.765], [-2.171, 2.212, 13.174], [-6.413, 4.854, 13.382], [-2.961, 7.783, 13.596], [0.29, 1.328, 13.475], [-1.514, 5.226, 13.821], [-5.615, 8.238, 14.201], [1.2, 5.039, 14.277], [-0.195, 7.391, 15.023], [-4.23, 5.904, 15.075], [-0.25, 3.119, 15.115], [-4.138, 10.14, 15.203], [-1.685, 9.382, 15.773], [-2.725, 3.822, 15.771], [2.397, 6.656, 15.847], [-6.615, 6.617, 16.014], [-4.2, 8.06, 16.878], [-0.208, 5.265, 16.754], [-2.262, 6.604, 16.712], [1.834, 3.849, 16.87], [-3.658, 10.965, 17.773], [0.329, 8.086, 17.676], [-4.694, 5.146, 17.75], [-0.71, 2.426, 17.729], [-6.184, 7.385, 18.67], [-2.191, 4.538, 18.597], [-2.188, 8.768, 18.613], [1.827, 5.977, 18.598], [-4.674, 9.516, 19.539], [-0.718, 6.65, 19.483], [-3.714, 6.671, 19.535], [0.352, 3.848, 19.519], [-6.204, 5.243, 20.46], [-2.189, 2.426, 20.408], [-4.199, 3.801, 20.442], [-0.178, 1.018, 20.435], [-5.705, 8.1, 21.375], [-1.678, 5.252, 21.337], [-2.698, 8.074, 21.346], [1.32, 5.245, 21.32], [-4.194, 10.216, 22.23], [-0.181, 7.377, 22.229], [-4.196, 5.948, 22.282], [-0.178, 3.138, 22.251], [-6.7, 6.639, 23.19], [-2.727, 3.819, 23.183], [-1.639, 9.55, 23.158], [2.355, 6.728, 23.096], [-4.203, 8.095, 24.007], [-0.152, 5.295, 24.027], [-2.17, 6.674, 24.039], [1.829, 3.858, 24.025]]}}], "notes_on_the_results": {"notes": ["at hole barriers under 0.02 eV the Fermi level is inside r²SCAN's own valence band, whose holes may hold the barrier up", "in its cell the two crystals have mixed, so the interface isn't abrupt: the barrier there is that of the mixed layer found, and not of the contact's own crystal and face, and the interface energy includes the heat of that reaction, as far as this thin cell and short search let it go", "the search could add or remove atoms at the chemical potentials given, as if from a reservoir, and the interface energy includes what that gained; had the two crystals been their only source, with pure elements left over, the same cells would give 0.33 J/m², or less if those elements reacted in turn"]}, "run_times": ["structure search with the learned potential PET-MAD (148 atoms): 796 s on 16 vCPUs (AMD EPYC).", "r²SCAN relaxation in our DFT code (148 atoms): 227 s on 16 vCPUs (AMD EPYC).", "r²SCAN single point in our DFT code (148 atoms): 305 s on 60 vCPUs (AMD EPYC)."]}